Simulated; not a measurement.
{"formula": "C12H12O2", "space_group": "P2_1/c", "property": "orbital make-up of the electronic states", "method": {"name": "r²SCAN+rVV10, with Löwdin's projections of the states", "program": "our DFT code", "known_error": "In our tests on 61 crystals, our DFT code and VASP agreed within 0.05 eV on a centre and 1 point on a share nine times in ten, but another choice of orbitals often changes a share by 10 to 60% of itself, and typically moves a centre by 0.1 eV, or by 0.3 for an early metal's d and 0.7 for a metal's p."}, "notes": ["Our DFT code projects the states on free atoms' orbitals, made orthogonal by Löwdin's method, and our own script averages over energy, so counts and shares are approximate.", "A shell's centre is the mean energy of the middle 80% of its filled states, over all its element's atoms, and its marks are the means around their 10% and 90% points. Its count includes its share of the bonds, so a formally empty shell has one too.", "What a shell has below the lowest energy that is counted, as in the 2s bands of N, O and F, is left out, so its count can be short.", "Energies are from the valence-band top, and states are counted down to −12 eV. A shell may have gaps between its marks, so its centre is a mean and needn't be a level. Weight in a distant band can pull a mark far out, and the centre too.", "The shares of the highest filled and the lowest empty state are means over any states that are degenerate with them. Those within 0.3 eV can differ, since a flatter band nearby can outweigh that state.", "The rest of the states lies in shells that aren't named, such as most elements' outer s, or in no orbital, as between the atoms.", "The remaining notes are on the crystal's structure and ground state.", "In a crystal of molecules, the gap in r²SCAN+rVV10 was typically 35 to 45% narrower than by G₀W₀ in our tests."], "values": {"filled_shells": {"C 2p": {"electrons_per_atom": 2.8, "centre_eV": -5.38, "lower_mark_eV": -9.5, "upper_mark_eV": -1.6}, "H 1s": {"electrons_per_atom": 0.7, "centre_eV": -5.96, "lower_mark_eV": -9.6, "upper_mark_eV": -3.3}, "O 2p": {"electrons_per_atom": 4.1, "centre_eV": -5.09, "lower_mark_eV": -8.6, "upper_mark_eV": -1.7}}, "shares_within_0.3_eV_of_the_valence_band_top_percent": {"C 2p": 81, "O 2p": 16, "H 1s": 2, "the rest": 1}, "shares_within_0.3_eV_of_the_conduction_band_bottom_percent": {"C 2p": 87, "O 2p": 5, "H 1s": 2, "the rest": 6}, "shares_of_the_highest_filled_state_percent": {"C 2p": 83, "O 2p": 15, "H 1s": 1, "the rest": 1}, "shares_of_the_lowest_empty_state_percent": {"C 2p": 88, "O 2p": 3, "H 1s": 2, "the rest": 7}}, "structure": {"cell": {"a": 6.858, "b": 10.06, "c": 6.37, "beta": 93.62}, "sites": [["C", "4e", 0.0389, 0.1429, 0.1779], ["C", "4e", 0.0934, 0.5, 0.0558], ["C", "4e", 0.1158, 0.5737, 0.2471], ["C", "4e", 0.222, 0.1402, 0.2906], ["C", "4e", 0.2504, 0.0709, 0.4756], ["C", "4e", 0.3326, 0.6499, 0.5271], ["H", "4e", 0.0223, 0.199, 0.0331], ["H", "4e", 0.2342, 0.6222, 0.6483], ["H", "4e", 0.3142, 0.7555, 0.4896], ["H", "4e", 0.3419, 0.1942, 0.228], ["H", "4e", 0.3916, 0.0696, 0.5615], ["H", "4e", 0.4827, 0.6291, 0.5826], ["O", "4e", 0.2977, 0.5706, 0.3431]], "relaxed_in": "r²SCAN+rVV10", "starting_structure": "a measured one from the Crystallography Open Database"}, "ground_state": {"method": "r²SCAN+rVV10", "program": "our DFT code", "energy_above_hull_meV_per_atom": 187, "magnetic_order": "none"}, "notes_on_the_results": {"notes": ["The remaining notes are on the crystal's structure and ground state.", "Its volume ends 6% smaller than in the measured structure from which it began. The calculation leaves out thermal and zero-point expansion."]}, "run_times": {"this_property": ["Our DFT code, r²SCAN+rVV10 single point with density of states (52 atoms, 48 k-points, 432-point k-mesh for the density of states): 61 s on 16 vCPUs (AMD EPYC)."]}}